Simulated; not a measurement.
{"formula": "BaSr3Mg2", "space_group": "P4/mmm", "property": "orbital make-up of the electronic states", "method": {"name": "r²SCAN, with Löwdin's projections of the states", "program": "our DFT code", "known_error": "In our tests on 61 crystals, our DFT code and VASP agreed within 0.05 eV on a centre and 1 point on a share nine times in ten, but another choice of orbitals often changes a share by 10 to 60% of itself, and typically moves a centre by 0.1 eV, or by 0.3 for an early metal's d and 0.7 for a metal's p."}, "notes": ["Our DFT code projects the states on free atoms' orbitals, made orthogonal by Löwdin's method, and our own script averages over energy, so counts and shares are approximate.", "A shell's centre is the mean energy of the middle 80% of its filled states, over all its element's atoms, and its marks are the means around their 10% and 90% points. Its count includes its share of the bonds, so a formally empty shell has one too.", "Energies are from the Fermi level, and states are counted down to −17 eV. A shell may have gaps between its marks, so its centre is a mean and needn't be a level. Weight in a distant band can pull a mark far out, and the centre too.", "Densities of states are of both spins, and are converged to about 5%, except beside narrow peaks and in dips. Those at the Fermi level are averaged over about 0.1 eV, so beside a steep edge they take in its tail.", "The rest of the states lies in shells that aren't named, such as most elements' outer s, or in no orbital, as between the atoms. Most metals' empty p shells aren't projected on, so their neighbours' counts and shares take in part of that weight.", "The empty d shells of Ba and Sr are projected on for the shares, and not for the counts.", "The d shells of Ba and Sr are wide enough to take in part of the neighbours' states, so their weight at the Fermi level can be too high.", "These states are calculated without spin–orbit coupling, which would split Ba 5p."], "structure": {"cell": {"a": 4.21, "c": 15.374}, "sites": [["Ba", "1a", 0, 0, 0], ["Sr", "1d", 0.5, 0.5, 0.5], ["Sr", "2h", 0.5, 0.5, 0.2281], ["Mg", "2g", 0, 0, 0.3645]], "relaxed_in": "r²SCAN", "starting_structure": "a calculated one from the Alexandria database"}, "values": {"filled_shells": {"Ba 5p": {"electrons_per_atom": 6.0, "centre_eV": -14.88, "lower_mark_eV": -15.1, "upper_mark_eV": -14.7}}, "states_at_the_fermi_level_per_eV_per_atom": 0.61, "mean_states_per_eV_per_atom_in_ranges_from_the_fermi_level": {"−1.5 to 0 eV": 0.75, "−0.3 to 0 eV": 0.86, "0 to 0.3 eV": 0.84, "0 to 1.5 eV": 1.09}, "shares_at_the_fermi_level_percent": {"Sr 4d": 54, "Ba 5d": 13, "the rest": 33}, "states_at_the_fermi_level_per_eV_per_atom_of_its_element": {"Ba 5d": 0.47, "Sr 4d": 0.66}}, "ground_state": {"method": "r²SCAN", "program": "our DFT code", "energy_above_hull_meV_per_atom": null, "magnetic_order": "antiferromagnetic"}, "notes_on_the_results": {"notes": ["Within 1.5 eV of the Fermi level the density of states, per eV and atom and averaged over about 0.1 eV, is highest (1.49) at +0.45 eV. Within 1.5 eV of the Fermi level it is lowest (0.46) at the lower end of that range.", "The remaining notes are on the crystal's structure and ground state.", "The spin density's absolute value adds up to 1.82 μB per formula unit, and the moments within atomic spheres, without their signs, to 0.21. Before it's relaxed, this state lies 9.8 meV per atom below the one without spin. DFT often gives a metal weak moments that the real one lacks, so this one's may not be real.", "The energy above the hull has no value, since the competing phases weren't searched for spins that no one atom holds, which could lower them too."]}, "run_times": {"this_property": ["Our DFT code, r²SCAN single point with density of states, 2 runs (12 atoms, 243 k-points, 768-point k-mesh for the density of states, spin-polarised): 7.5 to 8.7 min each on 4 vCPUs (Intel Xeon).", "Our DFT code, r²SCAN single point with density of states, 2 runs (12 atoms, 243 k-points, 768-point k-mesh for the density of states, spin-polarised): 5.4 to 5.5 min each on 16 vCPUs (Intel Xeon).", "Together these used 4.0 vCPU-hours.", "Of these, the runs added for the analysis of the shells (methods run: r²SCAN) used 2.0 vCPU-hours.", "Of these, the runs added for the analysis of the Fermi level (methods run: r²SCAN) used 2.0 vCPU-hours.", "A calculation may also rest on runs that weren't added for it."]}}